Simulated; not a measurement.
{"series": "Ions by the loss of X from SO2X, in the gas", "what_changes": "the ligand X", "about": "These values are gathered from the members' own records, and the series may have further members that aren't given here. A pair of members is compared in the methods that have both. The methods disagree on it if two put it in opposite orders, each by more than any stated margin, and it's otherwise too close to tell if one is within that margin. Signs are counted likewise. A percentage is null where the mean size is within the margin. Agreement between methods doesn't show that they're right.", "quantities": [{"quantity": "the threshold at 0 K of dissociative attachment, with the electron on what is lost, in eV", "methods_and_checks": ["A threshold is the least energy that an electron has to bring for the parts at rest, with no barrier or resonance calculated, and a negative one means that the step gives out energy. Single points in PySCF, in a triple-zeta basis with diffuse functions (quadruple zeta for CCSD(T)), on ωB97X-D3(BJ) structures, with a shared spin–orbit shift and, unless the value is vertical, zero-point energy. A member may never have been made. Each ion has the lowest form that any start reached. Other isomers weren't searched for, and may lie lower. Thresholds of attachment aren't checked against measurements."], "members": [{"member": "e⁻ + HSO2 → SO2 + H⁻ (X = H)", "ωB97M-V": -0.05, "PBE0-D3(BJ)": 0.36, "r²SCAN-D4": 0.33, "B2GP-PLYP-D3(BJ)": 0.19, "CCSD(T)": -0.04}, {"member": "e⁻ + SO2F → SO2 + F⁻ (X = F)", "ωB97M-V": -1.56, "PBE0-D3(BJ)": -1.23, "r²SCAN-D4": -1.12, "B2GP-PLYP-D3(BJ)": -1.63, "CCSD(T)": -1.64}, {"member": "e⁻ + SO2Cl → SO2 + Cl⁻ (X = Cl)", "ωB97M-V": -3.16, "PBE0-D3(BJ)": -2.77, "r²SCAN-D4": -2.69, "B2GP-PLYP-D3(BJ)": -3.12, "CCSD(T)": -3.19}, {"member": "e⁻ + SO2Br → SO2 + Br⁻ (X = Br)", "ωB97M-V": -3.33, "PBE0-D3(BJ)": -2.94, "r²SCAN-D4": -2.86, "B2GP-PLYP-D3(BJ)": -3.26, "CCSD(T)": -3.36}, {"member": "e⁻ + SO2(OH) → SO2 + OH⁻ (X = OH, hydroxo)", "ωB97M-V": -0.59, "PBE0-D3(BJ)": -0.22, "r²SCAN-D4": -0.2, "B2GP-PLYP-D3(BJ)": -0.65, "CCSD(T)": -0.71}], "agreement": {"margin": 0.05, "all methods": {"on_each_member's_sign": {"agree": 4, "disagree": 0, "too_close_to_tell": 1}, "on_each_pair's_order": {"agree": 10, "disagree": 0}}, "PBE0-D3(BJ) against ωB97M-V": {"on_each_member's_sign": {"agree": 4, "disagree": 0, "too_close_to_tell": 1}, "on_each_pair's_order": {"agree": 10, "disagree": 0}, "mean_difference": 0.378, "mean_absolute_difference_as_percent_of_the_mean_size": 21.7, "mean_absolute_difference_in_changes_between_members_as_percent_of_their_mean_size": 2.0}, "r²SCAN-D4 against ωB97M-V": {"on_each_member's_sign": {"agree": 4, "disagree": 0, "too_close_to_tell": 1}, "on_each_pair's_order": {"agree": 10, "disagree": 0}, "mean_difference": 0.43, "mean_absolute_difference_as_percent_of_the_mean_size": 24.7, "mean_absolute_difference_in_changes_between_members_as_percent_of_their_mean_size": 2.8}, "B2GP-PLYP-D3(BJ) against ωB97M-V": {"on_each_member's_sign": {"agree": 4, "disagree": 0, "too_close_to_tell": 1}, "on_each_pair's_order": {"agree": 10, "disagree": 0}, "mean_difference": 0.044, "mean_absolute_difference_as_percent_of_the_mean_size": 5.5, "mean_absolute_difference_in_changes_between_members_as_percent_of_their_mean_size": 8.2}, "CCSD(T) against ωB97M-V": {"on_each_member's_sign": {"agree": 4, "disagree": 0, "too_close_to_tell": 1}, "on_each_pair's_order": {"agree": 10, "disagree": 0}, "mean_difference": -0.05, "mean_absolute_difference_as_percent_of_the_mean_size": 3.1, "mean_absolute_difference_in_changes_between_members_as_percent_of_their_mean_size": 3.4}}}, {"quantity": "the threshold at 0 K of dissociative ionisation, in eV", "methods_and_checks": ["A threshold is the least energy that an electron has to bring for the parts at rest, with no barrier or resonance calculated, and a negative one means that the step gives out energy. Single points in PySCF, in a triple-zeta basis with diffuse functions (quadruple zeta for CCSD(T)), on ωB97X-D3(BJ) structures, with a shared spin–orbit shift and, unless the value is vertical, zero-point energy. A member may never have been made. Each ion has the lowest form that any start reached. Other isomers weren't searched for, and may lie lower. The check that follows covers only the members that are marked as within it. On 16 measured thresholds of dissociative ionisation (of halomethanes, three hydrides and three carbonyls), ωB97M-V is off by a mean of 0.25 eV (2.1%), which passes the limit of 3% that was set beforehand, as do its trends."], "members": [{"member": "e⁻ + HSO2 → SO2⁺ + H + 2 e⁻ (X = H)", "ωB97M-V": 13.09, "PBE0-D3(BJ)": 13.15, "r²SCAN-D4": 13.03, "B2GP-PLYP-D3(BJ)": 12.94, "CCSD(T)": 12.99}, {"member": "e⁻ + SO2F → SO2⁺ + F + 2 e⁻ (X = F)", "ωB97M-V": 14.15, "PBE0-D3(BJ)": 14.2, "r²SCAN-D4": 14.18, "B2GP-PLYP-D3(BJ)": 13.95, "CCSD(T)": 14.01}, {"member": "e⁻ + SO2Cl → SO2⁺ + Cl + 2 e⁻ (X = Cl)", "ωB97M-V": 12.79, "PBE0-D3(BJ)": 12.97, "r²SCAN-D4": 12.9, "B2GP-PLYP-D3(BJ)": 12.62, "CCSD(T)": 12.64}, {"member": "e⁻ + SO2Br → SO2⁺ + Br + 2 e⁻ (X = Br)", "ωB97M-V": 12.27, "PBE0-D3(BJ)": 12.53, "r²SCAN-D4": 12.48, "B2GP-PLYP-D3(BJ)": 12.21, "CCSD(T)": 12.2}, {"member": "e⁻ + SO2(OH) → SO2⁺ + OH + 2 e⁻ (X = OH, hydroxo)", "ωB97M-V": 13.48, "PBE0-D3(BJ)": 13.57, "r²SCAN-D4": 13.43, "B2GP-PLYP-D3(BJ)": 13.32, "CCSD(T)": 13.38}], "agreement": {"margin": 0.05, "all methods": {"on_each_member's_sign": {"agree": 5, "disagree": 0}, "on_each_pair's_order": {"agree": 10, "disagree": 0}}, "PBE0-D3(BJ) against ωB97M-V": {"on_each_member's_sign": {"agree": 5, "disagree": 0}, "on_each_pair's_order": {"agree": 10, "disagree": 0}, "mean_difference": 0.128, "mean_absolute_difference_as_percent_of_the_mean_size": 1.0, "mean_absolute_difference_in_changes_between_members_as_percent_of_their_mean_size": 12.1}, "r²SCAN-D4 against ωB97M-V": {"on_each_member's_sign": {"agree": 5, "disagree": 0}, "on_each_pair's_order": {"agree": 10, "disagree": 0}, "mean_difference": 0.048, "mean_absolute_difference_as_percent_of_the_mean_size": 0.7, "mean_absolute_difference_in_changes_between_members_as_percent_of_their_mean_size": 15.7}, "B2GP-PLYP-D3(BJ) against ωB97M-V": {"on_each_member's_sign": {"agree": 5, "disagree": 0}, "on_each_pair's_order": {"agree": 10, "disagree": 0}, "mean_difference": -0.148, "mean_absolute_difference_as_percent_of_the_mean_size": 1.1, "mean_absolute_difference_in_changes_between_members_as_percent_of_their_mean_size": 6.7}, "CCSD(T) against ωB97M-V": {"on_each_member's_sign": {"agree": 5, "disagree": 0}, "on_each_pair's_order": {"agree": 10, "disagree": 0}, "mean_difference": -0.112, "mean_absolute_difference_as_percent_of_the_mean_size": 0.9, "mean_absolute_difference_in_changes_between_members_as_percent_of_their_mean_size": 4.5}}}, {"quantity": "the threshold at 0 K of dissociative attachment, with the electron on what remains, in eV", "methods_and_checks": ["A threshold is the least energy that an electron has to bring for the parts at rest, with no barrier or resonance calculated, and a negative one means that the step gives out energy. Single points in PySCF, in a triple-zeta basis with diffuse functions (quadruple zeta for CCSD(T)), on ωB97X-D3(BJ) structures, with a shared spin–orbit shift and, unless the value is vertical, zero-point energy. A member may never have been made. Each ion has the lowest form that any start reached. Other isomers weren't searched for, and may lie lower. Thresholds of attachment aren't checked against measurements."], "members": [{"member": "e⁻ + HSO2 → SO2⁻ + H (X = H)", "ωB97M-V": -0.45, "PBE0-D3(BJ)": -0.36, "r²SCAN-D4": -0.28, "B2GP-PLYP-D3(BJ)": -0.46, "CCSD(T)": -0.42}, {"member": "e⁻ + SO2F → SO2⁻ + F (X = F)", "ωB97M-V": 0.62, "PBE0-D3(BJ)": 0.69, "r²SCAN-D4": 0.87, "B2GP-PLYP-D3(BJ)": 0.55, "CCSD(T)": 0.6}, {"member": "e⁻ + SO2Cl → SO2⁻ + Cl (X = Cl)", "ωB97M-V": -0.74, "PBE0-D3(BJ)": -0.55, "r²SCAN-D4": -0.41, "B2GP-PLYP-D3(BJ)": -0.78, "CCSD(T)": -0.77}, {"member": "e⁻ + SO2Br → SO2⁻ + Br (X = Br)", "ωB97M-V": -1.26, "PBE0-D3(BJ)": -0.99, "r²SCAN-D4": -0.82, "B2GP-PLYP-D3(BJ)": -1.19, "CCSD(T)": -1.21}, {"member": "e⁻ + SO2(OH) → SO2⁻ + OH (X = OH, hydroxo)", "ωB97M-V": -0.05, "PBE0-D3(BJ)": 0.05, "r²SCAN-D4": 0.13, "B2GP-PLYP-D3(BJ)": -0.08, "CCSD(T)": -0.03}], "agreement": {"margin": 0.05, "all methods": {"on_each_member's_sign": {"agree": 4, "disagree": 1}, "on_each_pair's_order": {"agree": 10, "disagree": 0}}, "PBE0-D3(BJ) against ωB97M-V": {"on_each_member's_sign": {"agree": 4, "disagree": 0, "too_close_to_tell": 1}, "on_each_pair's_order": {"agree": 10, "disagree": 0}, "mean_difference": 0.144, "mean_absolute_difference_as_percent_of_the_mean_size": 23.1, "mean_absolute_difference_in_changes_between_members_as_percent_of_their_mean_size": 11.2}, "r²SCAN-D4 against ωB97M-V": {"on_each_member's_sign": {"agree": 4, "disagree": 0, "too_close_to_tell": 1}, "on_each_pair's_order": {"agree": 10, "disagree": 0}, "mean_difference": 0.274, "mean_absolute_difference_as_percent_of_the_mean_size": 43.9, "mean_absolute_difference_in_changes_between_members_as_percent_of_their_mean_size": 15.5}, "B2GP-PLYP-D3(BJ) against ωB97M-V": {"on_each_member's_sign": {"agree": 4, "disagree": 0, "too_close_to_tell": 1}, "on_each_pair's_order": {"agree": 10, "disagree": 0}, "mean_difference": -0.016, "mean_absolute_difference_as_percent_of_the_mean_size": 7.1, "mean_absolute_difference_in_changes_between_members_as_percent_of_their_mean_size": 7.0}, "CCSD(T) against ωB97M-V": {"on_each_member's_sign": {"agree": 4, "disagree": 0, "too_close_to_tell": 1}, "on_each_pair's_order": {"agree": 10, "disagree": 0}, "mean_difference": 0.01, "mean_absolute_difference_as_percent_of_the_mean_size": 4.8, "mean_absolute_difference_in_changes_between_members_as_percent_of_their_mean_size": 4.7}}}]}